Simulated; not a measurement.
{"formula": "CuZn", "space_group": "Pm-3m", "property": "dilute substitutional solute", "of": {"solute": "Te"}, "method": {"name": "r²SCAN supercell, relaxed in a fixed cell and corrected for its strain", "program": "dft", "known_error": "In pure non-magnetic metals, plain r²SCAN missed 22 measured heats of solution by 0.13 eV on average and up to 0.5, 32 changes of volume by 0.6 Å³ and up to 3.8, with transition metals' the worst, and 18 bindings with a vacancy by 0.07 eV and up to 0.2, and all three heats at saturation were 0.3 to 0.7 eV too high; no compound was checked."}, "notes": ["One atom of Te took the place of one of Zn or Cu in a supercell of 64 atoms that repeats every 10.1 Å, and the atoms were relaxed in the fixed cell. Each of two unlike sites was calculated."], "caution": "Some of these results are doubtful; see the notes after them.", "values": {"replaces": "Zn", "heat_of_solution_from_its_element_eV": 1.85, "chemical_potential_of_the_replaced_atom_for_that_heat_from_its_element_eV": -0.18, "heat_of_solution_at_saturation_eV": 2.8, "change_of_volume_Å3_per_solute_atom": 13.9, "strongest_binding_with_a_neighbouring_vacancy_that_is_not_rare_at_that_chemical_potential_eV": 0.49, "that_vacancy_is_of": "Cu"}, "structure": {"cell": {"a": 2.919}, "sites": [["Cu", "1a", 0, 0, 0], ["Zn", "1b", 0.5, 0.5, 0.5]], "relaxed_in": "r²SCAN", "starting_structure": "a measured one from the Crystallography Open Database"}, "ground_state": {"method": "r²SCAN", "program": "dft", "energy_above_hull_meV_per_atom": 2, "magnetic_order": "none"}, "notes_on_the_results": {"notes": ["Its heat of solution on Zn is 1.85 eV, counted from trigonal Te (space group P3_121). That is for the growth of the host that favours the solute most, with a chemical potential, counted from the element at 0 K, of −0.18 eV for Zn, in equilibrium with solid Cu₅Zn₈ from the Materials Project and solid Cu₃Zn (structure by analogy). The heat would be 2.72 eV on Cu, in the growth that favours each. At saturation the heat on Zn is 2.80 eV, with chemical potentials, counted from the elements at 0 K, of −0.96 eV for Te and −0.18 eV for Zn, in equilibrium with solid Cu₅Zn₈ from the Materials Project, solid Cu₃Zn (structure by analogy) and solid ZnTe from the Materials Project. That heat depends on how stable solid Cu₃Zn really is, for which only a predicted structure was used. The higher the heat at saturation, the less dissolves.", "With the Te on Zn, relaxing moves the nearest atoms: 8 Cu by 0.10 Å outwards; 6 Zn by 0.10 Å outwards. The Te stays on the site, and as nearest neighbours has 8 Cu at 2.63 Å and 6 Zn at 3.02 Å. By the cell's stress and the host's bulk modulus, each atom of Te would swell the crystal by 13.9 Å³, or 112% of a mean atom's volume. For the fixed cell's strain, 0.07 eV has been taken off its energy there. For a large misfit, larger cells changed the heats by up to 0.2 eV in our three tests, and may change them by more. This state has no moments, and no run started with one on the solute.", "On Cu the Te would change the volume by +18.9 Å³, and has 8 Zn at 2.70 Å and 6 Cu at 2.98 Å.", "Its binding energy with a vacancy of Cu at 2.53 Å is 0.49 eV, so they attract. There the Te, which is on Zn, moves 0.22 Å towards the empty site. With other neighbours it is 0.64 eV for Zn at 2.92 Å. Each is counted from the solute and the vacancy in cells of their own, with every cell corrected for its strain. A lone vacancy takes 0.34 eV on Cu and 1.03 eV on Zn, in the growth for which the heat of solution is given. A kind that takes over 0.3 eV more than the cheapest is rare, and its binding doesn't count.", "A vacancy of Cu at 2.53 Å gains 0.49 eV beside the Te, and alone takes only 0.34 eV in the growth for which the heat of solution is given. So by these energies the Te would make its own vacancy, and dissolve more cheaply than the heat of solution says, which is for the lone atom.", "No site between the atoms was calculated. Each cell was relaxed again after the Te, or a lone vacancy's neighbour, had been pushed 0.3 Å off its place, so that no symmetry could hold it. That gained no more than 0.02 eV. A lower form may still have been missed. Zero-point motion and the entropy of vibrations are left out.", "The remaining notes are on the crystal's structure and ground state.", "Learned potentials relaxed some other structures of this formula and put them higher, and DFT didn't calculate them, so one may still be lower."]}, "run_times": {"this_property": ["Choice of a supercell: 2 s on 16 vCPUs (Intel Xeon).", "r²SCAN single point, 3 runs (2 atoms, 6,912 k-points): 4 to 6 s each on 4 vCPUs (AMD EPYC), summing to 14 s.", "r²SCAN single point, 12 runs: from 16 s (63 atoms, 3×3×3 k-mesh, spin-polarised) to 1.8 min (63 atoms, 6×6×6 k-mesh) on 16 vCPUs, summing to 9.8 min.", "r²SCAN relaxation in a fixed cell, 18 runs (3×3×3 k-mesh): from 13 s to 2.4 min (both of those: 64 atoms, 5 steps) on 16 vCPUs, summing to 16 min.", "Together these used 7.0 vCPU-hours.", "Its runs, timed or not, include those on the perfect crystal, but not any shared ones behind its elements' energies and its competing phases."]}}